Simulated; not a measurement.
{"formula": "Th2Fe7", "space_group": "P6_3/mmc", "property": "relaxed structure and formation energy", "method": {"name": "r²SCAN", "program": "our DFT code", "known_error": "On magnetic metals in our tests, it missed measured formation enthalpies by 0.08 eV per atom and volumes by 2% on average. Its competing phases and elements may have used any of our builds. Put on one zero, their energies agreed within 0.13 meV per atom in nine of ten, but about one magnetic run in fifty ended in another state."}, "notes": ["A learned potential took the relaxation's first steps, and DFT finished it. No distortion of lower symmetry was looked for, except any that an order of spins or orbitals brings, so the crystal may be unstable against one.", "The values with spin–orbit coupling rest on a further run, with no atom moved and the spins started along c. All the others leave it out. In our tests on ThN and ThTe, the coupling raised the formation energy by 0.01 eV per atom in our DFT code, but by 0.06 and 0.03 in VASP.", "The hull is built from a list of measured and predicted phases of these elements, in the same method. Most of those were relaxed by a learned potential and then loosely by DFT, which in a few left the potential's cell as it was.", "In our tests the cohesive energies of 22 transition metals missed by 0.4 eV per atom on average, and a compound carries its elements' errors in proportion.", "In our tests the cohesive energies of Th to Cm missed by up to 1 eV per atom.", "The states at the Fermi level are averaged over about 0.1 eV.", "A label such as Th1 counts that element's sites, in the structure's order.", "r²SCAN puts the magnetic metals Cr, Fe and Co too low in energy beside many of their compounds, so one that has been made can seem unstable, most of all where that element is among its competing phases. In our tests, the formation energies of CoSb, Co₂P, Zr₂Co, HfCo₂, FeGe, FeSi and Cr₃Si lay about 0.1 to 0.2 eV per atom above measured ones, but those of Pt's alloys with Cr or Fe (CrPt₃, FePt, FePt₃ and Fe₃Pt) lay about as far below.", "Thorium has no stable isotope, so this crystal is radioactive.", "r²SCAN can give a metal moments that are too large, or that the real one lacks, and can choose the wrong order."], "caution": "Some of these results are doubtful; see the notes after them.", "structure": {"cell": {"a": 5.172, "c": 24.824}, "sites": [["Th", "4f", "1/3", "2/3", 0.0271], ["Th", "4f", "1/3", "2/3", 0.1741], ["Fe", "2a", 0, 0, 0], ["Fe", "4e", 0, 0, 0.1681], ["Fe", "4f", "1/3", "2/3", 0.6675], ["Fe", "6h", 0.8332, 0.6664, 0.25], ["Fe", "12k", 0.1651, 0.3302, 0.5864]], "relaxed_in": "r²SCAN", "before_relaxation": {"source": "a calculated one from the Materials Project", "space_group": "P6_3/mmc", "cell": {"a": 5.123, "c": 24.77}, "sites": [["Th", "4f", "1/3", "2/3", 0.0274], ["Th", "4f", "1/3", "2/3", 0.1731], ["Fe", "2a", 0, 0, 0], ["Fe", "4e", 0, 0, 0.1681], ["Fe", "4f", "1/3", "2/3", 0.6675], ["Fe", "6h", 0.8332, 0.6664, 0.25], ["Fe", "12k", 0.1662, 0.3324, 0.5859]]}}, "values": {"formation_energy_eV_per_atom": 0.036, "energy_above_hull_meV_per_atom": 36, "cohesive_energy_eV_per_atom": 4.91, "band_gap_eV": 0.0, "states_at_fermi_level_per_eV_per_atom": 0.78, "unenhanced_sommerfeld_coefficient_mJ_per_K2_per_mol_of_atoms": 1.85, "density_g_per_cm3": 9.87, "volume_Å3_per_atom": 15.98, "magnetic_order": "ferromagnetic", "kind_of_order_is_decided_in_this_method": true, "net_moment_μB_per_formula_unit": 15.41, "formation_energy_with_spin_orbit_eV_per_atom": 0.018, "band_gap_with_spin_orbit_eV": 0.0, "states_at_fermi_level_with_spin_orbit_per_eV_per_atom": 0.76, "dimensions_of_bonding": 3, "is_polar": false, "nearest_neighbours_Å": {"Fe–Fe": 2.51, "Th–Fe": 2.98}, "neighbours": {"Th1": "12 Fe (6 at 2.98, 3 at 3.06 and 3 at 3.20 Å) and 4 Th (3 at 3.27 and 1 at 3.65 Å)", "Th2": "18 Fe (6 at 2.99, 6 at 3.20 and 6 at 3.38 Å) and 2 Th at 3.65 and 3.77 Å", "Fe1": "6 Fe at 2.61 Å and 6 Th at 3.06 Å [icosahedron]", "Fe2 and Fe3": "9 Fe (6 at 2.51 to 2.53 and 3 at 2.99 Å) and 3 Th at 2.99 Å", "Fe4": "8 Fe at 2.52 to 2.59 Å and 4 Th at 3.20 Å [icosahedron]", "Fe5": "7 Fe (2 at 2.51, 2 at 2.56 and 3 at 2.61 Å) and 5 Th (2 at 2.98, 1 at 3.20 and 2 at 3.38 Å) [icosahedron]"}, "lowest_mixture_of_other_formulas": [{"formula": "Fe", "share_of_atoms": 0.778}, {"formula": "Th", "share_of_atoms": 0.222}], "energy_above_that_mixture_meV_per_atom": 36}, "measured": ["Measured at an unlisted temperature: a = 5.193 Å and c = 24.785 Å (Journal of the Less-Common Metals 23, 399, 1971; COD 1523333). The relaxed volume is 0.7% smaller. Only the cell is compared, since that entry's coordinates are uncertain.", "Measured: saturation moment per atom 1.07 μB (Ce2Ni7 type, 0 K).", "Measured: volume 16.08 Å³/atom (diffraction)."], "notes_on_the_results": {"notes": ["The formation energy is relative to fcc Th and ferromagnetic bcc Fe.", "Another structure of this formula, one from the Materials Project in space group R-3m, is level with the crystal, and has nearly the same volume.", "The relaxed crystal is itself among the listed phases, one from the Materials Project, and the Materials Project or the COD lists a sample in its space group."]}, "run_times": {"relaxation_and_ground_state": ["The learned potential PET-OMat, first guess at the structure, which DFT may not use (36 atoms): 8 s on 4 vCPUs (Intel Xeon).", "Our DFT code, r²SCAN single point, 2 runs (36 atoms, 25 k-points, spin-polarised): 52 to 85 s each on 4 vCPUs (Intel Xeon).", "Our DFT code, r²SCAN single point, 21 runs: from 19 s (36 atoms, 128 k-points, spin-polarised, light settings) to 4.2 min (72 atoms, 64 k-points, spin-polarised, light settings) on 16 vCPUs, summing to 34 min.", "Our DFT code, r²SCAN relaxation, 5 runs (spin-polarised): from 78 s (36 atoms, 98 k-points, 6 steps) to 11 min (72 atoms, 36 k-points, 8 steps) on 16 vCPUs, summing to 20 min.", "Our DFT code, r²SCAN single point, 2 runs (36 atoms, 128 k-points, spin-polarised, light settings): 2.4 to 3.0 min each on 16 vCPUs (Intel Xeon).", "Our DFT code, r²SCAN single point with band energies (36 atoms, 200 k-points, bands at 66 k-points, spin-polarised): 2.8 min on 16 vCPUs (Intel Xeon).", "Our DFT code, r²SCAN single point with density of states (36 atoms, 72 k-points, 576-point k-mesh for the density of states, spin-polarised): 1.9 min on 16 vCPUs (Intel Xeon).", "Our DFT code, r²SCAN+SOC single point with density of states (36 atoms, 72 k-points, 576-point k-mesh for the density of states): 11 min on 16 vCPUs (Intel Xeon).", "Together these used 20 vCPU-hours."]}}